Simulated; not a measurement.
{"formula": "La2CuFeO6", "space_group": "C2/m", "property": "Bader charges", "method": {"name": "r²SCAN+U (U = 3 eV on Cu and 2.5 eV on Fe), with Bader's analysis of the density", "program": "our DFT code", "known_error": "In our tests on over 100 crystals, our DFT code's and VASP's mean charges of an element differed by 0.01 e in the median, and by about 0.3 e at most, in perchlorates, where our DFT code's match a calculation with all the electrons."}, "notes": ["A Bader charge is not an oxidation state: in a salt it's usually smaller, and in an alloy it also counts how the atoms share the space.", "Our own script averages the atoms' charges, and gives any maximum of the density on a bond between two like atoms of a non-metal or metalloid to those atoms.", "The remaining notes are on the crystal's structure and ground state.", "In our tests on ten oxides and oxychlorides of divalent Cu, the gap in r²SCAN with a U missed measured ones by 0.4 eV on average, and was from 1.0 too narrow to 0.4 too wide.", "r²SCAN+U can choose the wrong magnetic order, or give one to a crystal that really has none.", "Where Cu is beyond divalent, the gap and the moments can be false: r²SCAN with a U gave both to LaCuO₃, whose films are paramagnetic metals (Wang et al., arXiv:2504.07369, 2025)."], "caution": "The crystal's structure or ground state is in some doubt; see the notes after the results.", "structure": {"cell": {"a": 9.544, "b": 5.478, "c": 5.558, "beta": 125.61}, "sites": [["La", "4i", 0.2504, 0, 0.7562], ["Cu", "2a", 0, 0, 0], ["Fe", "2d", 0, 0.5, 0.5], ["O", "4i", 0.2514, 0, 0.3244], ["O", "8j", 0.0397, 0.2511, 0.788]], "relaxed_in": "r²SCAN+U (U = 3 eV on Cu and 2.5 eV on Fe)", "starting_structure": "a calculated one from the Alexandria database"}, "values": {"mean_charges_e": {"La": 2.16, "Cu": 1.36, "Fe": 1.9, "O": -1.26}, "mean_basin_volumes_Å3": {"La": 17.4, "Cu": 7.5, "Fe": 6.9, "O": 11.5}}, "ground_state": {"method": "r²SCAN+U", "program": "our DFT code", "energy_above_hull_meV_per_atom": 0, "magnetic_order": "ferrimagnetic"}, "notes_on_the_results": {"notes": ["The remaining notes are on the crystal's structure and ground state.", "Against the structure on which the magnetic orders were first compared, the lowest one's relaxation strains the crystal by up to 2.6% and shifts atoms by up to 0.09 Å."]}, "run_times": {"this_property": ["Our DFT code, r²SCAN+U single point with Bader charges (10 atoms, 7×7×7 k-mesh, spin-polarised): 26 s on 16 vCPUs (AMD EPYC)."]}}